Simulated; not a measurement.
{"formula": "Ni3Al", "space_group": "Pm-3m", "property": "the elastic constants, and the bulk, shear and Young's moduli", "method": {"name": "small strains, starting from the crystal as relaxed in OFR2", "program": "VASP 6.6.1", "run_in": "OFR2", "as_run": ["VASP strained the relaxed crystal, in OFR2."], "in_general": "The cell is strained slightly along each independent direction, its atoms are relaxed, and the elastic constants are read from the stresses, in the ground state's own method and magnetic order. The moduli are Hill's means for a dense polycrystal at 0 K. They say how a perfect crystal gives at first, and nothing of when it yields or breaks. Our DFT code, VASP or ABINIT gives the forces and stresses, and our own scripts fit the constants to them. Outside our DFT code they also relax the atoms, and they correct VASP's stress for its cutoff."}, "notes": ["VASP strained the relaxed crystal, in OFR2."], "structure": {"cell": {"a": 3.52}, "sites": [["Ni", "3c", 0, 0.5, 0.5], ["Al", "1a", 0, 0, 0]], "relaxed_in": "OFR2", "starting_structure": "a calculated one from the Materials Project"}, "values": {"bulk_modulus_in_GPa": 210, "shear_modulus_in_GPa": 99, "Young's_modulus_in_GPa": 258}, "notes_on_the_results": {"notes": ["Elastic constants in GPa (atoms relaxed under strains of about 2%): C₁₁ = 283, C₁₂ = 174, C₄₄ = 149.", "A polycrystal, by Hill's mean: bulk modulus 210 GPa, shear modulus 99.4 GPa, Young's modulus 258 GPa, Poisson's ratio 0.30."]}, "run_times": {"this_calculation": ["The learned potential PET-OMat, finite-difference Hessian to precondition DFT's relaxation, 3 runs (4 atoms): 1 to 2 s each on 4 vCPUs (AMD EPYC), summing to 4 s.", "VASP, OFR2 relaxation in a fixed cell for the elastic constants, 2 runs (4 atoms, 21×21×21 k-mesh, spin-polarised, 1 step): 29 to 41 min each on 32 vCPUs (AMD EPYC).", "VASP, OFR2 relaxation in a fixed cell for the elastic constants (4 atoms, 21×21×21 k-mesh, spin-polarised, 1 step): 7.5 min on 16 vCPUs (AMD EPYC).", "Together these used 39 vCPU-hours."]}}